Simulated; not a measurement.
{"formula": "TiCo3H", "space_group": "Pm-3m", "property": "optical response and colour of a metal", "method": {"name": "r²SCAN", "program": "dft", "known_error": "In our tests on 21 metals, its reflectance near 633 nm missed the measured one by 4 percentage points in the median, but by 19 to 28 in copper, TiN and AuAl₂, and in an earlier test by 38 in VN."}, "notes": ["The spectrum is that of independent particles, without local fields or spin–orbit coupling. The free electrons' damping isn't calculated, but taken as 0.1 eV. The transitions between bands are smeared by 0.1 eV, and their lifetimes, which would smooth peaks and dips, are left out.", "A reflectance is a flat surface's at normal incidence, and the colour is that of its mirror reflection in daylight. They and ε are means over polarisations. The film is free-standing and has that mean ε, and the sunlight is AM1.5G. The sphere is far smaller than the wavelength, and a value for a range is a mean over photon energy. The dip is the lowest clear local minimum from 390 to 750 nm, and its place is only rough.", "These are the figures of the magnetic order that is given, and can change much with that order. The plasma energy and colour can be far off if the moments are false.", "The lowest plasmon is taken as the first energy at which ε₁ rises through zero with an ε₂ under 2, or under 5 if that zero is sharp. The strongest peak of energy loss can lie far higher. Over 8 eV ε₁ often grazes zero, so the plasmon can be many eV wide, and another zero could have counted. Its energy hasn't been tested against measurement.", "The remaining notes are on the crystal's structure and ground state.", "r²SCAN can give a metal moments that are too large, or that the real one lacks, and can choose the wrong order.", "r²SCAN puts the magnetic metals Cr, Fe and Co too low in energy beside many of their compounds, so this crystal's energy above the hull may be too high."], "structure": {"cell": {"a": 3.613}, "sites": [["Ti", "1a", 0, 0, 0], ["Co", "3c", 0, 0.5, 0.5], ["H", "1b", 0.5, 0.5, 0.5]], "relaxed_in": "r²SCAN", "starting_structure": "a calculated one from the Open Quantum Materials Database"}, "values": {"unscreened_plasma_energy_of_free_electrons_eV": 3.6, "lowest_plasmon_eV": 14.05, "interband_onset_eV": null, "reflectance_percent": {"450 nm": 64, "550 nm": 69, "633 nm": 65, "650 nm": 65}, "permittivity_at_633_nm": {"ε1": 17, "ε2": 54}, "dip_in_reflectance": {"wavelength_nm": 430, "reflectance_percent": 62}, "interband_ε2": {"0.5 eV": 13, "0.75 eV": 8.6, "1 eV": 13, "1.25 eV": 20, "1.5 eV": 27, "2 eV": 53, "3 eV": 27, "5 eV": 6.2}, "colour_CIELAB": {"L*": 86, "a*": -4, "b*": 2, "C*": 5}, "sunlight_absorbed_by_an_opaque_piece_percent": 39, "daylight_through_a_10_nm_film_percent": 7, "absorption_of_a_small_sphere_in_water_um2_per_um3": {"400 to 700 nm": 7.0, "700 to 1350 nm": 1.6}, "mean_interband_ε2_from_800_to_2500_nm": 15}, "ground_state": {"method": "r²SCAN", "program": "dft", "energy_above_hull_meV_per_atom": 93, "magnetic_order": "ferrimagnetic"}, "notes_on_the_results": {"notes": ["The mean ε₁ first rises through zero at 0.65 eV, but with an ε₂ of 13 that is too damped to count as a plasmon. The lowest zero that is sharp, or has little loss, is the plasmon at 14.05 eV.", "Up to 8 eV, the mean ε₂ of the transitions between bands has a local peak of 54 at 2.0 eV. It is already over 1 at 0.3 eV, the lowest energy that is looked at, so no onset is given. A clear window, in which it stays under 1 just above the plasmon, is looked for only where the plasmon lies under 5 eV.", "Between 0.5 and 5 eV, a small sphere of it in water absorbs with its most prominent peak at 0.64 eV, where its cross-section for each volume is 5.3 μm² per μm³ and ε is −1.8 + 13i. By 5 eV that cross-section has risen further, to 78. The sphere's plasmon needs ε₁ near −3.5 and a small ε₂."]}, "run_times": {"this_property": ["r²SCAN single point with independent-particle optics (5 atoms, 2,048 k-points, 70 bands, k·p interpolation between the k-points, spin-polarised): 62 s on 4 vCPUs (Intel Xeon)."]}}